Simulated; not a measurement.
{"material": "amorphous SiO₂/largely crystalline HfO₂ with an oxide layer of 50% P and 50% W", "family": "dipole layers between amorphous silica and largely crystalline hafnia", "design": {"dopant": "W", "codopant": "P", "share": 50}, "added_cations_1e14_per_cm2": {"P": 3.63, "W": 3.63}, "method": "Learned potentials made this structure. NEP89 quenched the two films, and PET-MAD relaxed them, and then, with every mass set to 25 u, melted the middle of the stack at 5000 K, held it at 3200 K for 4.5 ps, cooled it to 1400 K in 9 ps and then to 100 K, and relaxed it. r²SCAN at 500 eV (PAW, Γ point, dipole correction) then relaxed it for up to 12 steps, towards 0.12 eV/Å. Atoms tagged 0 stayed where the potentials put them, and those tagged 2 moved as one body. The undoped stacks' and crystalline oxides' values were calculated beforehand in the DFT code, with the same PAW files. A threshold shift is the vacuum step of a blank, which is the same stack with a layer of HfO₂, less this stack's. In trials with P alone, no chain of bonds joined the silica to the hafnia in 3 of 16 cells. The shift of such a cell is that of two separate faces with the oxide between them, and not of a bonded gate stack.", "check_against_measurements": "This method missed its check: for six elements, differences between mean shifts were 0.32 V off, where 0.25 was allowed and predicting no change gives 0.44. That supports a large change's direction, and not its size. The other quantities are unchecked. No measured shift was compared for P. No measured shift was compared for W.", "limits": "There is no silicon channel, gate metal or fixed charge, and the layer was put at the interface by hand. The potentials have no explicit long-range electrostatics. PET-MAD's energies favour large dipoles more than r²SCAN's do, so it probably exaggerates differences between layers. The slab's free faces can set its gap. The melt's height is fixed by an assumed volume for each oxide, which the added thickness mostly repeats.", "note": "This is one small glass. Its step scatters from glass to glass by 0.6 to 1.2 V, depending on the layer, so only the mean of many is a prediction. A state's shares are as the DFT code divides it among the atoms, and another division would give other shares.", "zero_of_the_shifts": "The blank only adds HfO₂ to HfO₂, which should shift nothing, yet its vacuum step lies 0.26 ± 0.05 V from that of the stack with no layer, for an unknown cause. So the zero of these shifts is unsure by about that much, and those from the blank were mostly more negative than the measured ones.", "threshold_shift_of_all_cells_V": {"mean": -0.335, "standard_error": 0.097, "cells": 124, "mean_from_the_stack_with_no_layer": -0.058}, "r2SCAN": {"vacuum_step_hafnia_less_silica_eV": -2.467, "slab_gap_eV": 3.53, "highest_filled_state_shares": {"O": 0.95, "Si": 0.0, "Hf": 0.01, "P": 0.04, "W": 0.0}, "lowest_empty_state_shares": {"O": 0.38, "Si": 0.01, "Hf": 0.05, "P": 0.01, "W": 0.55}, "threshold_shift_V": 1.098, "largest_force_left_eV_per_angstrom": 0.06, "dopants": {"P": {"effective_coordination_number": 3.9, "oxygen_bond_angstrom": 1.541, "share_of_its_oxygens_on_Si": 0.0, "share_of_its_oxygens_on_Hf": 0.81}, "W": {"effective_coordination_number": 4.25, "oxygen_bond_angstrom": 1.813, "share_of_its_oxygens_on_Si": 0.29, "share_of_its_oxygens_on_Hf": 0.29}}, "Si_O_Si_bridges": 45, "oxygens_on_one_Si": 6, "O_O_bonds": 0}, "structure_from_the_learned_potentials": {"cell_angstrom": [10.5, 10.5, 31.0], "elements": "O O Si O O O O Si Si O O Si O O O Si O O Si Si Si O O Si O O O Si O O Si Si O O O O O Si Si O O O Si Si O O Si O O Si O O O O O O O O O Si O Si Si O O O O Si Si O O Si Hf O O O Hf Hf O O O Hf O Hf O Hf Hf O O Hf Hf O O O O Hf O O O O Hf Hf O Hf Hf O O O O O O O O O Hf Hf Hf Hf O O O O O Hf O O Hf O O O O Hf O O O Hf Hf O O O Hf O O O O O P O O W W O O P P O O O O O O W P O O O W O O O O O O O", "tags": "100010111010110001101101111100110011101101010001000101011110010100001000112212121111212222222122211212122112112211121222122111111112122211221221111111111111111111111111111111", "positions_angstrom": [[9.985, 2.835, 10.604], [0.514, 7.755, 8.266], [7.578, 5.099, 6.304], [5.448, 2.96, 7.658], [8.305, 2.061, 12.532], [6.96, 9.418, 6.087], [9.837, 0.287, 11.399], [8.492, 3.053, 11.21], [2.743, 0.444, 9.778], [1.35, 4.02, 5.72], [1.52, 9.949, 13.201], [0.034, 3.964, 6.704], [1.379, 1.269, 9.943], [3.795, 8.742, 13.456], [3.249, 5.728, 5.95], [6.077, 6.374, 8.558], [7.47, 6.648, 5.73], [9.946, 6.092, 10.034], [10.307, 1.285, 10.218], [3.808, 7.034, 6.714], [4.924, 3.341, 11.4], [5.482, 1.817, 11.044], [5.039, 7.69, 5.886], [8.986, 0.556, 12.767], [9.529, 6.511, 12.738], [8.302, 7.736, 10.953], [7.617, 2.256, 10.058], [5.572, 6.224, 11.592], [6.71, 7.757, 7.991], [0.316, 5.029, 7.896], [6.583, 0.97, 10.029], [2.659, 9.23, 12.354], [4.504, 6.445, 8.088], [2.979, 3.756, 7.791], [7.949, 0.388, 20.098], [3.226, 10.248, 11.184], [0.033, 4.029, 13.729], [4.164, 3.02, 8.615], [8.93, 6.245, 11.235], [9.9, 0.631, 14.096], [4.05, 3.232, 5.467], [1.987, 6.14, 9.686], [5.555, 2.891, 6.052], [0.842, 0.019, 14.552], [9.461, 0.794, 8.898], [3.743, 1.508, 9.024], [9.966, 0.881, 7.369], [6.723, 9.999, 10.757], [0.534, 10.145, 7.056], [2.902, 4.169, 6.2], [2.411, 9.718, 8.796], [6.251, 6.218, 10.117], [6.595, 4.036, 5.54], [3.652, 3.239, 12.406], [0.008, 2.388, 7.092], [8.014, 9.712, 12.878], [6.205, 7.626, 12.241], [4.004, 6.455, 11.414], [1.965, 7.92, 11.668], [0.559, 6.25, 8.907], [9.084, 4.483, 6.139], [7.292, 8.783, 11.715], [1.488, 8.949, 7.71], [4.426, 3.885, 9.944], [8.576, 0.774, 6.559], [6.12, 1.372, 5.877], [6.996, 5.216, 7.84], [7.029, 0.372, 6.813], [2.419, 6.426, 11.22], [2.605, 8.134, 6.824], [6.599, 0.377, 8.438], [6.583, 7.89, 6.367], [1.389, 1.94, 19.493], [3.001, 9.035, 21.864], [6.523, 5.506, 25.524], [1.604, 0.258, 23.718], [4.356, 0.197, 21.291], [2.715, 9.005, 24.0], [1.03, 7.208, 20.111], [9.381, 3.756, 23.52], [2.659, 3.415, 20.133], [1.628, 5.247, 19.917], [8.045, 2.888, 19.759], [9.538, 3.674, 21.169], [4.08, 2.008, 25.489], [1.783, 9.093, 20.027], [0.128, 0.254, 25.106], [4.134, 0.258, 23.524], [9.329, 2.007, 25.48], [2.718, 2.007, 24.009], [7.965, 5.505, 23.997], [9.328, 5.51, 25.476], [6.524, 9.001, 25.525], [4.465, 2.2, 15.261], [1.272, 2.006, 25.533], [5.379, 0.252, 25.11], [4.131, 3.755, 23.525], [0.421, 9.075, 21.72], [9.75, 7.818, 17.704], [6.85, 3.753, 23.718], [4.319, 7.385, 21.39], [5.378, 7.253, 25.103], [3.676, 5.489, 19.18], [5.379, 3.754, 25.11], [7.966, 2.005, 24.002], [0.088, 5.378, 21.534], [2.947, 5.54, 21.707], [1.601, 3.756, 23.719], [5.449, 5.584, 22.16], [3.77, 0.861, 17.313], [9.378, 7.254, 23.513], [6.851, 0.254, 23.715], [1.896, 1.048, 15.258], [7.916, 5.331, 21.595], [4.085, 9.545, 17.988], [0.126, 3.755, 25.108], [0.936, 7.742, 16.639], [2.715, 5.507, 24.003], [1.27, 5.508, 25.527], [9.382, 0.259, 23.518], [6.237, 6.855, 20.328], [4.129, 7.253, 23.519], [6.523, 2.002, 25.529], [7.004, 8.911, 20.148], [0.556, 9.302, 15.562], [2.936, 0.374, 19.862], [9.718, 0.166, 21.414], [8.118, 1.955, 21.917], [5.934, 4.277, 20.255], [5.58, 8.987, 21.668], [0.225, 3.786, 19.563], [0.126, 7.255, 25.1], [8.322, 9.028, 21.857], [1.598, 7.256, 23.708], [4.081, 9.003, 25.475], [7.965, 9.004, 23.995], [4.16, 3.809, 21.376], [2.075, 8.913, 17.928], [6.849, 7.255, 23.708], [1.272, 9.002, 25.525], [9.962, 7.328, 21.495], [9.33, 9.006, 25.47], [4.079, 5.508, 25.48], [3.537, 3.95, 17.165], [4.088, 6.438, 16.855], [7.317, 8.214, 18.209], [7.37, 1.782, 20.535], [3.506, 1.963, 21.963], [1.793, 5.773, 17.767], [3.052, 2.199, 16.224], [1.949, 3.594, 13.115], [4.999, 6.397, 14.314], [0.139, 2.007, 21.427], [8.502, 7.216, 18.368], [6.478, 5.478, 21.005], [0.348, 0.093, 19.697], [3.702, 8.193, 19.664], [1.787, 5.247, 12.156], [1.291, 2.114, 12.599], [2.307, 7.179, 15.143], [8.781, 7.613, 19.929], [9.566, 5.435, 14.247], [3.346, 5.401, 17.656], [5.875, 1.728, 20.816], [2.315, 3.595, 14.851], [4.725, 8.833, 16.211], [4.034, 7.637, 14.979], [5.504, 10.047, 19.356], [10.319, 6.295, 15.598], [1.571, 2.216, 17.655], [8.289, 5.768, 18.274], [5.757, 4.627, 12.025], [8.01, 4.922, 14.687], [8.327, 4.682, 11.396]]}, "structure_after_r2SCAN": {"cell_angstrom": [10.5, 10.5, 31.0], "elements": "O O Si O O O O Si Si O O Si O O O Si O O Si Si Si O O Si O O O Si O O Si Si O O O O O Si Si O O O Si Si O O Si O O Si O O O O O O O O O Si O Si Si O O O O Si Si O O Si Hf O O O Hf Hf O O O Hf O Hf O Hf Hf O O Hf Hf O O O O Hf O O O O Hf Hf O Hf Hf O O O O O O O O O Hf Hf Hf Hf O O O O O Hf O O Hf O O O O Hf O O O Hf Hf O O O Hf O O O O O P O O W W O O P P O O O O O O W P O O O W O O O O O O O", "tags": "100010111010110001101101111100110011101101010001000101011110010100001000112212121111212222222122211212122112112211121222122111111112122211221221111111111111111111111111111111", "positions_angstrom": [[9.963, 2.842, 10.581], [0.514, 7.755, 8.266], [7.578, 5.099, 6.304], [5.448, 2.96, 7.658], [8.251, 2.082, 12.476], [6.96, 9.418, 6.087], [9.796, 0.304, 11.387], [8.461, 3.067, 11.153], [2.737, 0.448, 9.768], [1.35, 4.02, 5.72], [1.429, 9.951, 13.095], [0.034, 3.964, 6.704], [1.374, 1.269, 9.95], [3.685, 8.701, 13.42], [3.249, 5.728, 5.95], [6.077, 6.374, 8.558], [7.47, 6.648, 5.73], [9.967, 6.119, 10.059], [10.299, 1.291, 10.212], [3.808, 7.034, 6.714], [4.913, 3.352, 11.397], [5.477, 1.831, 11.044], [5.039, 7.69, 5.886], [8.923, 0.583, 12.734], [9.408, 6.512, 12.74], [8.267, 7.758, 10.914], [7.583, 2.282, 10.003], [5.547, 6.227, 11.584], [6.71, 7.757, 7.991], [0.316, 5.029, 7.896], [6.563, 0.983, 10.012], [2.59, 9.222, 12.29], [4.504, 6.445, 8.088], [2.979, 3.756, 7.791], [7.701, 0.271, 19.958], [3.22, 10.245, 11.172], [-0.019, 4.032, 13.654], [4.164, 3.02, 8.615], [8.886, 6.263, 11.2], [9.842, 0.683, 14.06], [4.05, 3.232, 5.467], [2.002, 6.119, 9.645], [5.555, 2.891, 6.052], [0.772, 0.021, 14.449], [9.461, 0.794, 8.898], [3.743, 1.508, 9.024], [9.966, 0.881, 7.369], [6.685, 10.016, 10.752], [0.534, 10.145, 7.056], [2.902, 4.169, 6.2], [2.411, 9.718, 8.796], [6.238, 6.215, 10.118], [6.595, 4.036, 5.54], [3.626, 3.249, 12.392], [0.008, 2.388, 7.092], [7.974, 9.726, 12.858], [6.186, 7.628, 12.235], [3.981, 6.466, 11.404], [1.911, 7.916, 11.593], [0.559, 6.25, 8.907], [9.084, 4.483, 6.139], [7.26, 8.796, 11.694], [1.488, 8.949, 7.71], [4.418, 3.891, 9.942], [8.576, 0.774, 6.559], [6.12, 1.372, 5.877], [6.996, 5.216, 7.84], [7.029, 0.372, 6.813], [2.402, 6.425, 11.177], [2.605, 8.134, 6.824], [6.599, 0.377, 8.438], [6.583, 7.89, 6.367], [1.158, 1.833, 19.313], [2.756, 8.896, 21.704], [6.297, 5.371, 25.356], [1.378, 0.123, 23.55], [4.127, 0.056, 21.127], [2.489, 8.87, 23.832], [0.798, 7.101, 19.973], [9.154, 3.621, 23.352], [2.426, 3.303, 19.974], [1.381, 5.132, 19.798], [7.832, 2.762, 19.594], [9.307, 3.547, 21.019], [3.854, 1.873, 25.321], [1.538, 8.993, 19.867], [-0.098, 0.119, 24.938], [3.908, 0.124, 23.356], [9.103, 1.872, 25.312], [2.492, 1.872, 23.841], [7.738, 5.37, 23.829], [9.101, 5.375, 25.308], [6.298, 8.866, 25.357], [4.398, 2.199, 15.231], [1.045, 1.871, 25.365], [5.153, 0.117, 24.942], [3.905, 3.62, 23.357], [0.172, 8.973, 21.559], [9.56, 7.95, 17.562], [6.624, 3.618, 23.55], [4.059, 7.233, 21.198], [5.152, 7.118, 24.935], [3.498, 5.444, 19.179], [5.152, 3.619, 24.942], [7.74, 1.87, 23.834], [-0.162, 5.261, 21.375], [2.689, 5.394, 21.592], [1.375, 3.621, 23.551], [5.212, 5.445, 21.968], [3.644, 0.845, 17.258], [9.152, 7.119, 23.345], [6.625, 0.119, 23.547], [1.864, 1.007, 15.155], [7.674, 5.206, 21.413], [3.879, 9.502, 17.877], [-0.1, 3.62, 24.94], [0.752, 7.711, 16.493], [2.488, 5.372, 23.835], [1.044, 5.373, 25.359], [9.156, 0.124, 23.35], [6.015, 6.728, 20.14], [3.903, 7.118, 23.351], [6.297, 1.867, 25.361], [6.763, 8.792, 20.016], [0.468, 9.274, 15.422], [2.69, 0.269, 19.719], [9.489, 0.06, 21.241], [7.897, 1.847, 21.754], [5.725, 4.15, 20.062], [5.338, 8.818, 21.528], [-0.01, 3.666, 19.413], [-0.1, 7.12, 24.932], [8.096, 8.886, 21.688], [1.371, 7.121, 23.54], [3.855, 8.868, 25.307], [7.738, 8.869, 23.827], [3.939, 3.674, 21.192], [1.884, 8.845, 17.797], [6.622, 7.12, 23.54], [1.046, 8.867, 25.357], [9.714, 7.221, 21.312], [9.104, 8.871, 25.302], [3.853, 5.373, 25.312], [3.425, 3.914, 17.156], [3.95, 6.408, 16.848], [7.102, 8.26, 18.045], [7.139, 1.673, 20.374], [3.284, 1.837, 21.791], [1.647, 5.696, 17.705], [2.962, 2.181, 16.152], [1.915, 3.603, 13.066], [4.89, 6.356, 14.272], [-0.078, 1.887, 21.289], [8.302, 7.266, 18.117], [6.242, 5.354, 20.813], [0.1, -0.006, 19.528], [3.488, 8.13, 19.519], [1.757, 5.26, 12.121], [1.266, 2.121, 12.556], [2.173, 7.088, 15.069], [8.544, 7.484, 19.729], [9.431, 5.365, 14.19], [3.207, 5.364, 17.631], [5.653, 1.639, 20.689], [2.239, 3.589, 14.817], [4.559, 8.804, 16.128], [3.892, 7.58, 14.919], [5.262, 9.979, 19.286], [10.118, 6.234, 15.583], [1.399, 2.169, 17.499], [8.083, 5.849, 17.835], [5.735, 4.638, 12.033], [7.888, 4.76, 14.552], [8.29, 4.696, 11.33]]}, "run_times": ["melt and quench of 2 cells with the learned potential PET-MAD, 64 runs (174 atoms): 2,220 to 6,675 s each on 4 vCPUs (AMD EPYC, Intel Xeon).", "r²SCAN relaxation, 128 runs (174 atoms): 137 to 687 s each on 16 vCPUs (AMD EPYC, Intel Xeon).", "HSE06 single point, 4 runs (174 atoms): 412 to 804 s each on 16 vCPUs (AMD EPYC, Intel Xeon)."]}